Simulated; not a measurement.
{"formula": "Ba2Mg2P3", "space_group": "C2/m", "property": "large polarons", "method": {"name": "r²SCAN+rVV10, by Fröhlich's model and Feynman's solution of it, from the band masses, the Born charges and the vibrations at Γ, with the response to a field in r²SCAN", "program": "dft", "known_error": "In our tests on six simple semiconductors and halides, the electrons' coupling lay within 20% of the value that follows from measurements in five (listed by Devreese, arXiv:cond-mat/0004497) and was half of it in CuCl (whose measured phonon we took from memory), and holes, edges of d or f bands and compounds of Pb, Bi or Po weren't tested."}, "notes": ["Masses are in electron masses, at the polar phonons' energy from each band edge, and α is the Fröhlich coupling. The model leaves out short-range forces, which can trap a carrier whatever its α.", "Here k is in the reciprocal vectors of the cell that is given."], "caution": "Some of these results are doubtful; see the notes after them.", "structure": {"cell": {"a": 16.859, "b": 4.404, "c": 12.361, "beta": 126.41}, "sites": [["Ba", "4i", 0.1146, 0, 0.4621], ["Ba", "4i", 0.2272, 0, 0.8285], ["Mg", "4i", 0.0859, 0, 0.1501], ["Mg", "4i", 0.4644, 0, 0.1821], ["P", "4i", 0.1073, 0, 0.9564], ["P", "4i", 0.3529, 0, 0.7095], ["P", "4i", 0.4385, 0, 0.3881]], "relaxed_in": "r²SCAN+rVV10", "starting_structure": "a calculated one from the Alexandria database"}, "values": {"electron_frohlich_coupling": 1.16, "electron_polaron_binding_meV": 36, "electron_polaron_mass_m_e": 0.79, "hole_frohlich_coupling": 1.32, "hole_polaron_binding_meV": 41, "hole_polaron_mass_m_e": 1.0, "mean_longitudinal_polar_phonon_meV": 31}, "ground_state": {"method": "r²SCAN+rVV10", "program": "dft", "energy_above_hull_meV_per_atom": 11, "magnetic_order": "none"}, "notes_on_the_results": {"notes": ["ε∞ is 8.12 and ε₀ is 16.5, and 1/ε∞ − 1/ε₀, as a mean over directions, is 0.0625. The longitudinal polar modes that screen most lie between 19 and 45 meV.", "Electrons, at a point near k = (0.8, 0, −0.2): the conductivity mass is 0.59, and α uses ⟨√m⟩² = 0.76. Summed over the polar modes, α is 1.16, and with a mean phonon of 31 meV the length √(ħ/2mω) is 12.8 Å. The polaron is bound by 36.4 meV, and its mass is 0.79. With the band's anisotropy, the coupling is taken to add to the polaron's mass as α = 1.51 would in a round band. By direction and band, the masses run from about 0.27 to 2.4 or more, so one mass stands for them only roughly.", "Holes, at the zone-boundary point k = (1, 0, 0): the conductivity mass is 0.73, and α uses ⟨√m⟩² = 0.97. Summed over the polar modes, α is 1.32, and with a mean phonon of 31 meV the length √(ħ/2mω) is 11.3 Å. The polaron is bound by 41.4 meV, and its mass is 1.0. With the band's anisotropy, the coupling is taken to add to the polaron's mass as α = 1.85 would in a round band. By direction and band, the masses run from about 0.32 to 5.6 or more, so one mass stands for them only roughly.", "With so narrow a calculated gap, ε∞ and a light band's mass can be far off, and the polarons' values with them.", "The remaining notes are on the crystal's structure and ground state.", "At its size, the gap in r²SCAN+rVV10 is typically 20 to 40% too narrow, by our tests, and can be under half the real one."]}, "run_times": {"this_property": ["r²SCAN+rVV10 finite-difference Γ-point phonons with their ground state (14 atoms, 120 k-points): 3.2 min on 16 vCPUs (Intel Xeon).", "r²SCAN DFPT permittivity and Born charges with their ground state (14 atoms, 120 k-points, 540-point k-mesh for the density and further k-points of its own for the field's response): 2.5 min on 16 vCPUs (AMD EPYC).", "r²SCAN+rVV10 single point with band energies, 2 runs (14 atoms, 81 k-points): 6 s (bands at 105 k-points) and 14 s (bands at 196 k-points) on 16 vCPUs.", "Together these used 97 vCPU-minutes."]}}